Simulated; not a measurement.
{"formula": "MnMoO4", "space_group": "P2/c", "property": "infrared spectrum", "method": {"name": "r²SCAN+U (U = 1.7 eV on Mn and 2.7 eV on Mo), from the harmonic vibrations at Γ and the Born charges, with those charges from Berry phases, and with the electronic permittivity in HSE06", "program": "dft", "known_error": "In our tests of r²SCAN on 200 measured infrared and Raman lines of 41 crystals, half of the frequencies were within 1.6% and nine in ten within 7%, soft ones worst, but no intensity was compared with a measurement; none of those tests was on a magnet."}, "notes": ["In our tests HSE06's electronic permittivity was 5% below the measured one in MnO, and 7 to 25% below PBEsol+U's in four oxides.", "By symmetry, the optical modes are 8Ag + 10Bg, seen in Raman spectra alone; and 7Au + 8Bu, seen in infrared spectra alone.", "The lines are at their harmonic, transverse frequencies. Stability away from Γ wasn't calculated. Intensities are areas, averaged over directions and for a mole of the formula as it's written. A relative one has the largest as 100, and is null where symmetry forbids the line. Brackets give the direction of the field that is absorbed. Only the main shares of the kinetic energy are given. A line with no motion named may still stretch bonds.", "The remaining notes are on the crystal's structure and ground state.", "In our tests on oxides of divalent Mn or Ni, the gap in r²SCAN with a U was mostly too narrow, by up to 1.8 eV.", "r²SCAN+U can choose the wrong magnetic order, or give one to a crystal that really has none."], "values": {"infrared_active_lines": 15, "strongest_line_cm-1": 551, "its_intensity_km_per_mol": 1850, "total_intensity_km_per_mol": 6460, "highest_polar_longitudinal_frequency_cm-1": 875, "lines": [{"frequency_cm-1": 99, "symmetry": "Bg", "relative_intensity": null, "raman_active": true, "kinetic_energy": "Mo 66%, Mn 20%"}, {"frequency_cm-1": 145, "symmetry": "Ag", "relative_intensity": null, "raman_active": true, "kinetic_energy": "Mn 61%, Mo 26%"}, {"frequency_cm-1": 146, "symmetry": "Bu (⊥ b)", "relative_intensity": 7, "raman_active": false, "kinetic_energy": "O 58%, Mn 36%"}, {"frequency_cm-1": 167, "symmetry": "Bg", "relative_intensity": null, "raman_active": true, "kinetic_energy": "O 71%, Mn 29%"}, {"frequency_cm-1": 177, "symmetry": "Au (∥ b)", "relative_intensity": 7, "raman_active": false, "kinetic_energy": "Mn 73%, Mo 17%"}, {"frequency_cm-1": 179, "symmetry": "Bg", "relative_intensity": null, "raman_active": true, "kinetic_energy": "Mn 59%, Mo 21%, O 20%"}, {"frequency_cm-1": 194, "symmetry": "Bg", "relative_intensity": null, "raman_active": true, "kinetic_energy": "Mn 59%, Mo 24%, O 17%"}, {"frequency_cm-1": 206, "symmetry": "Bu (⊥ b)", "relative_intensity": 15, "raman_active": false, "kinetic_energy": "Mn 59%, O 36%"}, {"frequency_cm-1": 222, "symmetry": "Ag", "relative_intensity": null, "raman_active": true, "kinetic_energy": "Mn 37%, Mo 35%, O 28%"}, {"frequency_cm-1": 247, "symmetry": "Bu (⊥ b)", "relative_intensity": 20, "raman_active": false, "kinetic_energy": "O 57%, Mo 34%"}, {"frequency_cm-1": 261, "symmetry": "Ag", "relative_intensity": null, "raman_active": true, "kinetic_energy": "O 81%, Mo 19%"}, {"frequency_cm-1": 271, "symmetry": "Bu (⊥ b)", "relative_intensity": 27, "raman_active": false, "kinetic_energy": "O 82%"}, {"frequency_cm-1": 293, "symmetry": "Bg", "relative_intensity": null, "raman_active": true, "kinetic_energy": "O 95%"}, {"frequency_cm-1": 297, "symmetry": "Au (∥ b)", "relative_intensity": 3, "raman_active": false, "kinetic_energy": "O 99%"}, {"frequency_cm-1": 301, "symmetry": "Bu (⊥ b)", "relative_intensity": 4, "raman_active": false, "kinetic_energy": "O 50%, Mn 31%, Mo 19%"}, {"frequency_cm-1": 319, "symmetry": "Bg", "relative_intensity": null, "raman_active": true, "kinetic_energy": "O 38%, Mo 34%, Mn 28%"}, {"frequency_cm-1": 329, "symmetry": "Ag", "relative_intensity": null, "raman_active": true, "kinetic_energy": "O 98%"}, {"frequency_cm-1": 351, "symmetry": "Au (∥ b)", "relative_intensity": 9, "raman_active": false, "kinetic_energy": "O 82%, Mo 18%"}, {"frequency_cm-1": 373, "symmetry": "Bg", "relative_intensity": null, "raman_active": true, "kinetic_energy": "O 74%, Mo 22%"}, {"frequency_cm-1": 392, "symmetry": "Ag", "relative_intensity": null, "raman_active": true, "kinetic_energy": "O 95%"}, {"frequency_cm-1": 406, "symmetry": "Au (∥ b)", "relative_intensity": 9, "raman_active": false, "kinetic_energy": "O 97%"}, {"frequency_cm-1": 430, "symmetry": "Bu (⊥ b)", "relative_intensity": 8, "raman_active": false, "kinetic_energy": "O 95%"}, {"frequency_cm-1": 471, "symmetry": "Au (∥ b)", "relative_intensity": 15, "raman_active": false, "kinetic_energy": "O 94%"}, {"frequency_cm-1": 491, "symmetry": "Bg", "relative_intensity": null, "raman_active": true, "kinetic_energy": "O 94%"}, {"frequency_cm-1": 522, "symmetry": "Ag", "relative_intensity": null, "raman_active": true, "kinetic_energy": "O 98%"}, {"frequency_cm-1": 551, "symmetry": "Bu (⊥ b)", "relative_intensity": 100, "raman_active": false, "kinetic_energy": "O 82%, Mo 18%", "motion": "stretches Mo–O"}, {"frequency_cm-1": 639, "symmetry": "Au (∥ b)", "relative_intensity": 42, "raman_active": false, "kinetic_energy": "O 90%", "motion": "stretches Mo–O"}, {"frequency_cm-1": 643, "symmetry": "Bg", "relative_intensity": null, "raman_active": true, "kinetic_energy": "O 95%", "motion": "stretches Mo–O"}, {"frequency_cm-1": 679, "symmetry": "Ag", "relative_intensity": null, "raman_active": true, "kinetic_energy": "O 94%", "motion": "stretches Mo–O"}, {"frequency_cm-1": 748, "symmetry": "Bu (⊥ b)", "relative_intensity": 77, "raman_active": false, "kinetic_energy": "O 78%, Mo 21%", "motion": "stretches Mo–O"}, {"frequency_cm-1": 756, "symmetry": "Bg", "relative_intensity": null, "raman_active": true, "kinetic_energy": "O 82%, Mo 17%", "motion": "stretches Mo–O"}, {"frequency_cm-1": 805, "symmetry": "Au (∥ b)", "relative_intensity": 8, "raman_active": false, "kinetic_energy": "O 99%", "motion": "stretches Mo–O"}, {"frequency_cm-1": 831, "symmetry": "Ag", "relative_intensity": null, "raman_active": true, "kinetic_energy": "O 91%", "motion": "stretches Mo–O"}]}, "structure": {"cell": {"a": 4.803, "b": 5.765, "c": 4.958, "beta": 90.62}, "sites": [["Mn", "2e", 0, 0.1867, 0.25], ["Mo", "2f", 0.5, 0.6864, 0.25], ["O", "4g", 0.248, 0.1242, 0.6015], ["O", "4g", 0.2874, 0.3966, 0.0542]], "relaxed_in": "r²SCAN+U (U = 1.7 eV on Mn and 2.7 eV on Mo)", "starting_structure": "a calculated one from the Materials Project"}, "ground_state": {"method": "r²SCAN+U", "program": "dft", "energy_above_hull_meV_per_atom": 0, "magnetic_order": "antiferromagnetic"}, "notes_on_the_results": {"notes": ["The Born charges, as means over directions and each element's atoms, are 2.77 for Mn, 6.13 for Mo and −2.23 for O."]}, "run_times": {"this_property": ["r²SCAN+U finite-difference Γ-point phonons with their ground state (24 atoms, 75 k-points, spin-polarised): 2.2 min on one H100 GPU.", "r²SCAN+U single point with Berry-phase polarisation, 10 runs (24 atoms, 90 k-points, spin-polarised): 15 to 22 s each on one H100 GPU, summing to 3.4 min.", "r²SCAN+U single point with Berry-phase polarisation, 9 runs (24 atoms, 90 k-points, spin-polarised): 1.9 to 2.6 min each on 16 vCPUs (AMD EPYC), summing to 20 min.", "HSE06 single point (24 atoms, 18 k-points, spin-polarised): 76 s on 16 vCPUs (Intel Xeon).", "HSE06 DFPT permittivity and Born charges with their ground state (24 atoms, 18 k-points, spin-polarised): 17 min on 32 vCPUs (AMD EPYC).", "Together these used 15 vCPU-hours and 5.7 min of an H100."]}}